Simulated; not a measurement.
{"formula": "Te", "space_group": "C2/m", "property": "Seebeck coefficient against doping and temperature", "of": {"carriers": "electrons"}, "method": {"name": "Boltzmann equation at a constant relaxation time, on r²SCAN's bands with spin–orbit coupling and without rVV10", "program": "The DFT code and BoltzTraP2 26.3.1", "known_error": "In our tests on six undoped semimetals at 300 K, it had the wrong sign in four, and missed the measured coefficients by 9 to 177 μV/K. In later tests with the DFT code on ScAs and WSi₂, whose bands overlap by over 1 eV, it had the right signs, and missed their small coefficients by up to 7 μV/K. Our only test on a doped crystal whose bands overlap by over 0.1 eV in r²SCAN was Cu₃SbSe₄, which is really a semiconductor, and there it missed measured coefficients by up to 340 μV/K."}, "notes": ["BoltzTraP2 interpolated the bands from 647 k-points that symmetry leaves distinct, and misses further points near the edges by about 60 meV.", "Each mass is that of one parabolic band with as many electrons and the same conductivity or Seebeck coefficient. Those are of the electrons alone, and count the undoped crystal's own among them.", "The values without an axis are for grains of all orientations side by side. In so low a symmetry the axes are the conductivity's principal ones, which are found anew at each doping and temperature.", "While one sign of carrier conducts, the coefficient depends on how the relaxation time changes with energy, and not on its length. The second set of values has scattering in proportion to the density of states, which in doped crystals missed measurements by more, nearly always falling short, and sometimes had the wrong sign. Among undoped semimetals it had the measured sign in CoSi, NbP, NbAs, TaAs and ScAs, but on r²SCAN's bands not in Fe₂VAl.", "Doping only moves the Fermi level in the static crystal's bands, which is crude at 10²¹ per cm³. Phonon drag and polarons are left out, and whether the crystal can be so doped or so heated isn't calculated."], "caution": "Some of these results are doubtful; see the notes after them.", "values": {"seebeck_coefficient_microvolt_per_K": null}, "structure": {"cell": {"a": 7.538, "b": 4.272, "c": 5.968, "beta": 90.81}, "sites": [["Te", "2a", 0, 0, 0], ["Te", "4i", 0.3119, 0, 0.3381]], "relaxed_in": "r²SCAN+rVV10", "starting_structure": "a calculated one from the Materials Project"}, "ground_state": {"method": "r²SCAN+rVV10", "program": "dft", "energy_above_hull_meV_per_atom": 58, "magnetic_order": "none"}, "notes_on_the_results": {"notes": ["The interpolation misses further points near the edges by about 60 meV, which is more than our check allows. So the figures are only a guide, and aren't counted as this crystal's values.", "The undoped crystal's own electrons and holes change the coefficient by 10 μV/K or more up to 10²⁰ per cm³ at 300 K, up to 10²¹ at 600 K and up to 10²¹ at 900 K, and the second set's often at heavier doping and lower temperature too. Those values, of which some even have their sign reversed, hang on the overlap, and on giving electrons and holes the same relaxation time. r²SCAN can close a real gap.", "The bands have an overlap of 0.38 eV, against an overlap of 0.45 eV without spin–orbit coupling. A narrow gap or an overlap can change much with the method, and these results with it.", "Within 0.3 eV of their bottom, the conduction bands have minima at a point near k = (0.02, 0, 0.42) (2 valleys), at a point near k = (0.21, 0, −0.18) (2 valleys, 0.08 eV higher), at a point near k = (0.26, 0.09, −0.5) (4 valleys, 0.18 eV higher), at a point near k = (0.05, 0.14, 0.05) (4 valleys, 0.26 eV higher) and further off at other points. Here k is in the reciprocal axes of the conventional cell. Valleys with a barrier of under 15 meV between them count as one.", "If the real crystal has a gap, even HSE06 may leave it too narrow or closed, since the structure was relaxed without one, which can move the bonds that set it.", "The undoped values hang on the overlap, and the coefficient above all on the assumption that electrons and holes have the same relaxation time.", "The highest power factor is sought among the dopings of 10¹⁷ to 10²¹ per cm³ that give the coefficient the carriers' own sign, and leave the Fermi level within 0.5 eV of the overlap. At 300, 600 and 900 K it is still rising at one of those limits. At 300 K its coefficient is under 100 μV/K in size, so the carriers' own conduction of heat would leave a poor thermoelectric.", "The remaining notes are on the crystal's structure and ground state.", "The crystal lies 58 meV per atom above another structure of this formula, a measured one (COD 9008580) in space group P3_221, whose strongest bonds, judged by their lengths, form chains.", "Spin–orbit coupling takes the ground state's density of states at the Fermi level from 0.16 to 0.20 per eV per atom."]}, "run_times": {"this_property": ["r²SCAN single point (3 atoms, 96 k-points): 4 s on 4 vCPUs (AMD EPYC).", "r²SCAN single point (3 atoms, 2,560 k-points): 10 s on 16 vCPUs (AMD EPYC).", "r²SCAN single point with band energies, 3 runs (3 atoms, 480 k-points): from 8 s (bands at 80 k-points) to 19 s (bands at 612 k-points) on 4 vCPUs (AMD EPYC), summing to 36 s.", "r²SCAN single point with band energies (3 atoms, 480 k-points, bands at 2,188 k-points): 12 s on 16 vCPUs (AMD EPYC).", "r²SCAN+SOC single point with band energies, 3 runs (3 atoms, 600 k-points): from 13 s (bands at 113 k-points) to 21 s (bands at 307 k-points) on 16 vCPUs (AMD EPYC), summing to 50 s.", "BoltzTraP2, band interpolation and Boltzmann transport (3 atoms, 6 bands, 647 irreducible k-points): 8 s on 4 vCPUs (Intel Xeon).", "BoltzTraP2, band interpolation and search for valleys (3 atoms, 6 bands, 647 irreducible k-points): 6 s on 4 vCPUs (Intel Xeon).", "Together these used 23 vCPU-minutes."]}}